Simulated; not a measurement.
{"formula": "C3H8INO2", "space_group": "P2_1/c", "property": "Bader charges", "method": {"name": "r²SCAN+rVV10, with Bader's analysis of the density", "program": "our DFT code", "known_error": "In our tests on over 100 crystals, our DFT code's and VASP's mean charges of an element differed by 0.01 e in the median, and by about 0.3 e at most, in perchlorates, where our DFT code's match a calculation with all the electrons."}, "notes": ["Sites are numbered by element in the order of the structure's list, and are given only where an element's atoms differ by 0.05 e or more.", "A Bader charge is not an oxidation state: in a salt it's usually smaller, and in an alloy it also counts how the atoms share the space.", "Our own script averages the atoms' charges, and gives any maximum of the density on a bond between two like atoms of a non-metal or metalloid to those atoms.", "The values leave out spin–orbit coupling.", "The remaining notes are on the crystal's structure and ground state.", "In a crystal of molecules, the gap in r²SCAN+rVV10 was typically 35 to 45% narrower than by G₀W₀ in our tests.", "With spin–orbit coupling a gap in r²SCAN+rVV10 is usually too narrow, so it needn't be nearer the real one than the gap without."], "values": {"mean_charges_e": {"C": 0.66, "H": 0.29, "O": -1.23, "N": -1.14, "I": -0.7}, "charges_of_unlike_sites_e": {"C1": 1.7, "C2": -0.03, "C3": 0.31, "H1": 0.04, "H2": 0.6, "H3": 0.07, "H4": 0.52, "H5": 0.05, "H6": 0.1, "H7": 0.47, "H8": 0.47}, "mean_basin_volumes_Å3": {"C": 7.5, "H": 4.8, "O": 17.2, "N": 12.7, "I": 56.2}}, "structure": {"cell": {"a": 7.706, "b": 5.696, "c": 16.501, "beta": 108.71}, "sites": [["C", "4e", 0.0691, 0.1841, 0.3679], ["C", "4e", 0.1712, 0.5869, 0.4253], ["C", "4e", 0.2272, 0.1444, 0.8948], ["H", "4e", 0.0541, 0.6634, 0.3762], ["H", "4e", 0.1133, 0.5484, 0.0903], ["H", "4e", 0.1344, 0.5558, 0.4827], ["H", "4e", 0.1876, 0.0587, 0.767], ["H", "4e", 0.2851, 0.7109, 0.4407], ["H", "4e", 0.3378, 0.2267, 0.9462], ["H", "4e", 0.3524, 0.2615, 0.8072], ["H", "4e", 0.3927, -0.0203, 0.8335], ["O", "4e", 0.0022, 0.6498, 0.0707], ["O", "4e", 0.0172, 0.0932, 0.2974], ["N", "4e", 0.2937, 0.11, 0.8206], ["I", "4e", 0.4148, 0.114, 0.6306]], "relaxed_in": "r²SCAN+rVV10", "starting_structure": "a measured one from the Crystallography Open Database"}, "ground_state": {"method": "r²SCAN+rVV10", "program": "our DFT code", "energy_above_hull_meV_per_atom": 115, "magnetic_order": "none"}, "notes_on_the_results": {"notes": ["The basins leave out 4% of the cell, where the density is under 0.001 electrons per bohr³."]}, "run_times": {"this_property": ["Our DFT code, r²SCAN+rVV10 single point with Bader charges (60 atoms, 60 k-points): 33 s on 16 vCPUs (Intel Xeon)."]}}